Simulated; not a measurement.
{"formula": "VCrFe14", "space_group": "Cmmm", "property": "electric field gradients and quadrupole couplings", "method": {"name": "r²SCAN", "program": "dft", "known_error": "In our tests on 74 crystals, none a known magnet or with a U, 83 quadrupole couplings lay typically 10% from the measured ones, but small ones can be far off, and in four salts with nearly degenerate d orbitals Fe's Mössbauer splittings were mostly 1.6 to 3 times too large."}, "notes": ["The gradients are for atoms at rest. Vzz is the tensor's principal value of largest size. A coupling is the size of eQVzz/h, for the isotope's tabulated quadrupole moment Q (Stone, IAEA, INDC(NDS)-0833, 2021). A site's number counts its element's sites in the structure's order.", "The gradients are those of the magnetic state, whose order, uneven filling of the orbitals or slight distortion can give a site a gradient or an asymmetry that the structure's symmetry forbids. Where it makes a site's atoms differ, the largest is given. An NQR line leaves out the hyperfine field of that order, which would split it.", "The remaining notes are on the crystal's structure and ground state.", "r²SCAN puts the magnetic metals Cr, Fe and Co too low in energy beside many of their compounds, so one that has been made can seem unstable, most of all where that element is among its competing phases.", "r²SCAN can give a metal moments that are too large, or that the real one lacks, and can choose the wrong order."], "caution": "Some of these results are doubtful; see the notes after them.", "structure": {"cell": {"a": 5.846, "b": 8.044, "c": 8.034}, "sites": [["V", "2a", 0, 0, 0], ["Cr", "2b", 0.5, 0, 0], ["Fe", "2c", 0.5, 0, 0.5], ["Fe", "2d", 0, 0, 0.5], ["Fe", "4e", 0.25, 0.25, 0], ["Fe", "4f", 0.25, 0.25, 0.5], ["Fe", "8n", 0, 0.2507, 0.2503], ["Fe", "8o", 0.2484, 0, 0.2519]], "relaxed_in": "r²SCAN", "starting_structure": "a calculated one from the Alexandria database"}, "values": {"sites": {"V": {"Vzz_1e21_V_per_m2": 2.77, "asymmetry": 0.45, "Vzz_axis": "along a", "isotope": "51V", "quadrupole_coupling_size_MHz": 3.49, "highest_NQR_line_MHz": 0.732}, "Cr": {"Vzz_1e21_V_per_m2": -1.33, "asymmetry": 0.85, "isotope": "53Cr", "quadrupole_coupling_size_MHz": 4.81, "highest_NQR_line_MHz": 2.68}, "Fe1": {"Vzz_1e21_V_per_m2": -0.46, "asymmetry": 0.13}, "Fe2": {"Vzz_1e21_V_per_m2": null}, "Fe3": {"Vzz_1e21_V_per_m2": 5.68, "asymmetry": 0.9}, "Fe4": {"Vzz_1e21_V_per_m2": -0.7, "asymmetry": 0.25}, "Fe5": {"Vzz_1e21_V_per_m2": 1.38, "asymmetry": 0.93}, "Fe6": {"Vzz_1e21_V_per_m2": 2.24, "asymmetry": 0.89}}}, "ground_state": {"method": "r²SCAN", "program": "dft", "energy_above_hull_meV_per_atom": 30, "magnetic_order": "ferrimagnetic"}, "notes_on_the_results": {"notes": ["In 10²¹ V/m², Vzz comes out as +0.09 (asymmetry 0.02) at Fe2. That isn't given as a value, since it changes much with the k-points.", "By Löwdin's projections, V's d orbitals hold 3.95 electrons, and dxy + dx²−y² − (dxz + dyz)/2 − dz² is +0.01, with z along the axis of Vzz. These counts move charge from anions to cations, so they compare only between sites with like neighbours, and to about 0.03 electron. A positive imbalance makes Vzz more positive, but uneven p orbitals, which aren't counted, often outweigh it.", "At Cr, Fe1, Fe3, Fe4, Fe5 and Fe6, a coarser mesh of k-points may change the gradient by up to a quarter, or by 0.04 × 10²¹ V/m² where it is small.", "Where the asymmetry is near 1, Vzz's sign and axis say little."]}, "run_times": {"this_property": ["r²SCAN single point with electric field gradients, 2 runs (16 atoms, spin-polarised): 81 s (500 k-points) and 2.7 min (968 k-points) on 16 vCPUs (Intel Xeon).", "r²SCAN single point (16 atoms, 1,152 k-points, spin-polarised): 86 s on 16 vCPUs (AMD EPYC).", "Together these used 88 vCPU-minutes."]}}